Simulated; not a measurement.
{"formula": "C5H4Cl2N2O", "space_group": "Pna2_1", "property": "refractive index and optical absorption", "method": {"name": "r²SCAN+rVV10 by independent particles, moved to HSE06's gap, without excitons, local fields, phonons or spin–orbit coupling", "program": "dft", "known_error": "In our tests on three crystals of molecules or rare-gas atoms the refractive index was 6 to 9% too high, partly because their relaxed cells are denser than the measured ones."}, "notes": ["Local fields, which are strong in a molecule or a molecular ion, would lower the index most along its bonds, and can halve the birefringence, though they hardly changed a carbonate's.", "The onsets rest on HSE06's gap, which is too narrow in such crystals, and leave out excitons, which lower a real edge and so take back much of that error, or reverse it. In our two tests, that gap lay 0.3 and 0.4 eV above the measured edge of absorption.", "The remaining notes are on the crystal's structure and ground state.", "In a crystal of molecules, the gap in r²SCAN+rVV10 was typically 35 to 45% narrower than by G₀W₀ in our tests."], "values": {"refractive_index_at_long_wavelengths": 1.75, "electronic_permittivity": 3.08, "refractive_index_at_589_nm": 1.79, "refractive_index_at_589_nm_by_polarisation": {"along a": 1.87, "along b": 1.61, "along c": 1.88}, "birefringence_at_long_wavelengths": 0.243, "birefringence_at_589_nm": 0.264, "abbe_number": 29, "onset_of_direct_absorption_at_1_per_μm_eV": 5.03, "onset_above_band_gap_eV": 0.05, "onset_of_direct_absorption_at_10_per_μm_eV": 5.1, "direct_absorption_at_589_nm_per_μm": 0, "efficiency_of_an_ideal_solar_cell_0.5_μm_thick_by_direct_absorption_percent": 0.0}, "structure": {"cell": {"a": 13.671, "b": 3.749, "c": 12.997}, "sites": [["C", "4a", 0.0564, 0.0697, 0], ["C", "4a", 0.109, 0.1835, 0.2403], ["C", "4a", 0.1587, 0.1407, 0.1469], ["C", "4a", 0.2333, 0.9317, 0.3282], ["C", "4a", 0.249, 0.9683, 0.1561], ["H", "4a", 0.0014, 0.9573, 0.0513], ["H", "4a", 0.0222, 0.2525, 0.9459], ["H", "4a", 0.0945, 0.8577, 0.9588], ["H", "4a", 0.2359, 0.3553, 0.9019], ["O", "4a", 0.1267, 0.2792, 0.0576], ["N", "4a", 0.1453, 0.0836, 0.33], ["N", "4a", 0.2135, 0.364, 0.7449], ["Cl", "4a", 0.005, 0.6218, 0.7396], ["Cl", "4a", 0.1848, 0.3825, 0.5462]], "relaxed_in": "r²SCAN+rVV10", "starting_structure": "a measured one from the Crystallography Open Database"}, "ground_state": {"method": "r²SCAN+rVV10", "program": "dft", "energy_above_hull_meV_per_atom": 336, "magnetic_order": "none"}, "notes_on_the_results": {"notes": ["Every transition is moved up by 1.13 eV, which makes the least direct gap 5.00 eV, as in HSE06. That is also its band gap, to within 0.02 eV.", "The transition across r²SCAN+rVV10's least direct gap, at Γ, is forbidden or nearly so: its Kane energy 2|p|²/m is under 0.01 eV. The first transition at that point whose mean Kane energy is 1 eV or more lies 0.32 eV higher. But absorption is strong just above that gap, so the transition across the least direct gap doesn't describe the edge.", "Some polarisation reaches 1 per μm at 5.03 eV, and at 5.11 eV all of them do, a spread of 0.08 eV. By axis, it is first reached at 5.03 eV along a, 5.11 eV along b and 5.04 eV along c.", "Up to 12 eV, the mean ε₂, smoothed by 0.1 eV, has peaks of 5.5 at 5.5 eV, 3.0 at 6.3 eV and 1.4 at 8.2 eV.", "The remaining notes are on the crystal's structure and ground state.", "Another structure of this formula, a measured one (COD 2224353) in space group Cmce, made of separate C₅H₄ON₂Cl₂ molecules whose atoms are bonded differently, lies 11 meV per atom below the crystal."]}, "run_times": {"this_property": ["HSE06 single point with band energies (56 atoms, 10 k-points, bands at 9 k-points): 42 s on 32 vCPUs (Intel Xeon).", "r²SCAN+rVV10 single point with independent-particle optics (56 atoms, 28 k-points, 14-point k-mesh for the optics, 259 bands, k·p interpolation between the k-points): 60 s on 16 vCPUs (Intel Xeon).", "r²SCAN+rVV10 single point with independent-particle optics (56 atoms, 28 k-points, 1 k-point for the optics, 90 empty bands): 24 s on 16 vCPUs (AMD EPYC).", "Together these used 45 vCPU-minutes."]}}